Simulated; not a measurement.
{"formula": "Nb3PdC", "space_group": "Cmcm", "property": "plasma frequency and Fermi velocity", "method": {"name": "r²SCAN", "program": "The DFT code and BoltzTraP2 26.3.1", "known_error": "In our tests on 28 metals, its plasma frequencies missed the measured ones by 13% in the median and were mostly too high, most of all in the magnets Fe and FeSn, at 1.7 and 2.6 times the measured."}, "notes": ["BoltzTraP2 interpolated the bands from 258 irreducible k-points. The sums over the Fermi surface are at 300 K, without spin–orbit coupling. The plasma frequency is Drude's, unscreened. All electrons are taken to have one mean free path λ, which isn't calculated. Correlations that make electrons heavier are left out."], "structure": {"cell": {"a": 3.163, "b": 11.031, "c": 8.685}, "sites": [["Nb", "4c", 0, 0.0405, 0.25], ["Nb", "8f", 0, 0.372, 0.0477], ["Pd", "4c", 0, 0.7449, 0.25], ["C", "4a", 0, 0, 0]], "relaxed_in": "r²SCAN", "starting_structure": "a calculated one from the Alexandria database"}, "values": {"plasma_frequency_eV": 3.2, "rms_fermi_velocity_1e5_m_per_s": 2.82, "resistivity_times_mean_free_path_1e-16_ohm_m2": 14.6, "lowest_plasma_frequency_eV": 2.75, "highest_plasma_frequency_eV": 3.91, "resistivity_times_mean_free_path_along_best_axis_1e-16_ohm_m2": 10.6, "resistivity_times_mean_free_path_along_worst_axis_1e-16_ohm_m2": 18.4}, "ground_state": {"method": "r²SCAN", "program": "dft", "energy_above_hull_meV_per_atom": 87, "magnetic_order": "none"}, "notes_on_the_results": {"notes": ["The plasma frequency is 3.91 eV along a, 2.80 along b and 2.75 along c, with a root mean square of 3.20. On their own k-mesh, these sums have 0.75 states per eV and atom at the Fermi level.", "The resistivity times λ is 10.6 × 10⁻¹⁶ Ω m² along a, 17.9 along b and 18.4 along c, with a harmonic mean of 14.6."]}, "run_times": {"this_property": ["r²SCAN single point with band energies, 3 runs (10 atoms, 324 k-points): from 11 s (bands at 114 k-points) to 16 s (bands at 320 k-points) on 16 vCPUs (AMD EPYC), summing to 39 s.", "BoltzTraP2, band interpolation and Boltzmann transport, 2 runs (10 atoms, 9 bands): 3 s (114 irreducible k-points) and 4 s (258 irreducible k-points) on 4 vCPUs (AMD EPYC).", "Together these used 11 vCPU-minutes."]}}